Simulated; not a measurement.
{"material": "amorphous SiO₂/largely crystalline HfO₂ with an oxide layer of 75% Sc and 25% Ba", "family": "dipole layers between amorphous silica and largely crystalline hafnia", "design": {"dopant": "Ba", "codopant": "Sc", "share": 75}, "added_cations_1e14_per_cm2": {"Ba": 1.81, "Sc": 5.44}, "method": "Learned potentials made this structure. NEP89 quenched the two films, and PET-MAD relaxed them, and then, with every mass set to 25 u, melted the middle of the stack at 5000 K, held it at 3200 K for 4.5 ps, cooled it to 1400 K in 9 ps and then to 100 K, and relaxed it. r²SCAN at 500 eV (PAW, Γ point, dipole correction) then relaxed it for up to 12 steps, towards 0.12 eV/Å. Atoms tagged 0 stayed where the potentials put them, and those tagged 2 moved as one body. The undoped stacks' and crystalline oxides' values were calculated beforehand in the DFT code, with the same PAW files. A threshold shift is the vacuum step of a blank, which is the same stack with a layer of HfO₂, less this stack's.", "check_against_measurements": "This method missed its check: for six elements, differences between mean shifts were 0.32 V off, where 0.25 was allowed and predicting no change gives 0.44. That supports a large change's direction, and not its size. The other quantities are unchecked. No measured shift was compared for Ba. Measured with Sc alone, in other stacks: −0.05 V for a whole film of its oxide, with fixed charge taken out (Adachi et al., ECS Transactions 11(4), 157, 2007).", "limits": "There is no silicon channel, gate metal or fixed charge, and the layer was put at the interface by hand. The potentials have no explicit long-range electrostatics. PET-MAD's energies favour large dipoles more than r²SCAN's do, so it probably exaggerates differences between layers. The slab's free faces can set its gap. The melt's height is fixed by an assumed volume for each oxide, which the added thickness mostly repeats.", "note": "This is one small glass. Its step scatters from glass to glass by 0.6 to 1.2 V, depending on the layer, so only the mean of many is a prediction. A state's shares are as the DFT code divides it among the atoms, and another division would give other shares.", "zero_of_the_shifts": "The blank only adds HfO₂ to HfO₂, which should shift nothing, yet its vacuum step lies 0.26 ± 0.05 V from that of the stack with no layer, for an unknown cause. So the zero of these shifts is unsure by about that much, and those from the blank were mostly more negative than the measured ones.", "threshold_shift_of_all_cells_V": {"mean": -0.555, "standard_error": 0.081, "cells": 128, "mean_from_the_stack_with_no_layer": -0.291}, "r2SCAN": {"vacuum_step_hafnia_less_silica_eV": -1.8, "slab_gap_eV": 3.871, "highest_filled_state_shares": {"O": 0.93, "Si": 0.0, "Hf": 0.02, "Sc": 0.03, "Ba": 0.01}, "lowest_empty_state_shares": {"O": 0.42, "Si": 0.0, "Hf": 0.55, "Sc": 0.03, "Ba": 0.0}, "threshold_shift_V": 0.793, "largest_force_left_eV_per_angstrom": 0.095, "dopants": {"Ba": {"effective_coordination_number": 5.48, "oxygen_bond_angstrom": 2.733, "share_of_its_oxygens_on_Si": 0.64, "share_of_its_oxygens_on_Hf": 0.55}, "Sc": {"effective_coordination_number": 5.27, "oxygen_bond_angstrom": 2.092, "share_of_its_oxygens_on_Si": 0.48, "share_of_its_oxygens_on_Hf": 0.56}}, "Si_O_Si_bridges": 39, "oxygens_on_one_Si": 18, "O_O_bonds": 0}, "structure_from_the_learned_potentials": {"cell_angstrom": [10.5, 10.5, 29.0], "elements": "O Si O Si O O O O O O Si O Si O O O O Si O Si O O O Si O O Si O O O O Si Si Si O O Si O Si O O O O O O O Si Si Si O Si O Si Si O Si O O O O Si O Si Si O O O O O O Si O O Hf O O Hf Hf Hf Hf O Hf O O Hf O Hf Hf Hf Hf O Hf O O O Hf O O Hf Hf O O O O O O O O O O O Hf Hf O O O O O Hf O Hf Hf O Hf Hf O O O Hf O O O O O O O Hf O O O O O O O O O O O O O O O Sc Sc Sc Sc O Ba O O Ba Sc Sc", "tags": "0111001110100100101001000110011000001110001100011101000001111011111110112112122221121222211112211221122221221212112122212112111222211211111212111111111111111111111", "positions_angstrom": [[3.092, 1.121, 7.57], [2.526, 2.173, 13.972], [5.228, 6.025, 9.807], [5.849, 9.099, 10.739], [2.183, 6.984, 5.779], [3.866, 6.94, 7.82], [1.708, 1.95, 9.818], [0.097, 6.119, 10.508], [1.794, 3.404, 14.745], [9.058, 6.115, 8.488], [2.74, 9.334, 10.35], [5.565, 9.463, 7.412], [1.804, 0.98, 8.536], [2.569, 5.667, 9.805], [3.583, 2.873, 5.756], [0.832, 9.074, 6.418], [8.24, 1.606, 10.485], [8.568, 6.41, 6.978], [2.045, 9.959, 9.05], [7.041, 9.083, 7.974], [3.903, 4.361, 8.053], [7.672, 1.614, 15.277], [1.005, 6.893, 8.091], [4.42, 4.039, 6.539], [9.868, 6.897, 6.089], [6.038, 8.131, 12.022], [7.321, 1.103, 11.745], [9.535, 0.22, 5.41], [8.294, 2.97, 8.039], [4.059, 7.736, 15.343], [4.314, 8.997, 10.221], [8.001, 0.454, 5.942], [0.483, 0.132, 6.144], [3.167, 1.306, 5.965], [6.786, 10.088, 5.204], [8.024, 4.979, 6.355], [7.588, 5.36, 14.456], [7.969, 6.414, 10.953], [9.049, 5.736, 10.043], [7.524, 7.674, 7.22], [7.779, 2.079, 5.764], [0.487, 0.898, 7.591], [6.919, 8.827, 9.547], [2.043, 6.426, 14.043], [7.997, 10.326, 7.472], [5.934, 3.531, 6.746], [3.774, 6.914, 6.175], [7.991, 2.978, 9.634], [2.65, 1.612, 11.114], [2.602, 0.02, 11.475], [7.532, 3.424, 6.688], [7.485, 6.954, 14.66], [3.947, 5.738, 8.926], [5.308, 9.598, 5.815], [4.627, 8.132, 5.464], [0.841, 7.464, 6.567], [4.285, 0.281, 5.398], [6.387, 3.302, 9.825], [6.194, 0.084, 11.228], [8.22, 0.541, 12.937], [7.951, 0.2, 14.53], [4.343, 5.45, 5.711], [1.364, 6.73, 9.67], [5.375, 2.986, 11.063], [8.973, 4.103, 10.27], [4.152, 2.011, 10.667], [4.788, 4.277, 11.797], [1.844, 8.006, 10.57], [9.346, 10.038, 15.083], [1.712, 0.873, 5.333], [3.559, 6.384, 14.483], [6.362, 2.342, 12.226], [3.773, 3.137, 21.789], [8.642, 10.27, 19.581], [1.79, 0.824, 14.488], [8.973, 8.384, 23.743], [3.228, 8.378, 17.158], [10.27, 3.132, 23.372], [2.359, 8.385, 22.271], [5.022, 3.133, 23.373], [6.494, 10.133, 21.981], [8.241, 3.155, 16.291], [6.794, 10.154, 18.8], [9.022, 6.632, 21.786], [1.291, 0.215, 18.924], [8.973, 1.386, 23.743], [10.27, 6.632, 23.371], [10.271, 10.132, 23.372], [7.607, 1.383, 22.268], [0.503, 0.325, 15.904], [0.082, 7.242, 18.817], [3.37, 3.077, 19.513], [6.431, 3.18, 17.426], [9.022, 10.132, 21.786], [3.724, 8.386, 23.747], [6.71, 3.119, 19.368], [10.364, 1.101, 20.052], [3.724, 4.89, 23.747], [2.358, 4.886, 22.272], [4.369, 6.339, 19.677], [7.074, 4.878, 13.018], [0.914, 4.883, 23.794], [3.724, 1.386, 23.746], [8.974, 4.884, 23.744], [1.245, 6.635, 21.983], [4.0, 5.03, 15.313], [9.024, 3.133, 21.785], [6.167, 8.382, 23.791], [2.538, 1.337, 20.159], [6.495, 3.132, 21.983], [9.0, 4.716, 14.983], [5.021, 10.132, 23.373], [1.453, 3.293, 16.733], [8.027, 8.384, 20.141], [6.166, 1.383, 23.794], [5.291, 6.52, 17.837], [1.244, 3.133, 21.984], [1.245, 10.135, 21.983], [7.608, 4.883, 22.268], [7.817, 1.583, 20.202], [2.357, 1.384, 22.272], [1.182, 5.64, 18.84], [10.191, 2.268, 16.186], [7.607, 8.384, 22.268], [4.744, 10.193, 19.51], [5.057, 4.42, 19.434], [5.037, 1.757, 19.523], [3.773, 10.134, 21.788], [5.021, 6.632, 23.372], [6.494, 6.632, 21.981], [3.773, 6.636, 21.787], [7.632, 4.764, 20.17], [9.972, 10.117, 18.038], [0.916, 8.383, 23.796], [8.721, 3.139, 18.289], [0.769, 5.138, 16.959], [9.881, 3.066, 19.875], [2.704, 4.988, 20.183], [1.198, 3.316, 18.882], [0.916, 1.382, 23.796], [2.786, 9.396, 19.137], [6.166, 4.882, 23.794], [2.851, 6.828, 18.42], [1.789, 1.225, 17.328], [3.382, 3.57, 17.536], [8.014, 6.958, 17.866], [5.206, 8.181, 19.929], [4.11, 2.349, 14.058], [10.274, 5.018, 20.114], [4.772, 9.487, 17.574], [6.57, 4.478, 15.422], [6.7, 9.712, 14.68], [5.085, 4.657, 17.001], [5.179, 4.018, 13.795], [8.88, 6.541, 19.642], [6.552, 8.142, 18.292], [2.068, 2.437, 12.378], [9.846, 7.395, 16.221], [1.536, 9.142, 16.503], [4.774, 6.334, 13.364], [0.548, 4.828, 12.921], [6.083, 6.059, 11.554], [5.905, 8.061, 14.094]]}, "structure_after_r2SCAN": {"cell_angstrom": [10.5, 10.5, 29.0], "elements": "O Si O Si O O O O O O Si O Si O O O O Si O Si O O O Si O O Si O O O O Si Si Si O O Si O Si O O O O O O O Si Si Si O Si O Si Si O Si O O O O Si O Si Si O O O O O O Si O O Hf O O Hf Hf Hf Hf O Hf O O Hf O Hf Hf Hf Hf O Hf O O O Hf O O Hf Hf O O O O O O O O O O O Hf Hf O O O O O Hf O Hf Hf O Hf Hf O O O Hf O O O O O O O Hf O O O O O O O O O O O O O O O Sc Sc Sc Sc O Ba O O Ba Sc Sc", "tags": "0111001110100100101001000110011000001110001100011101000001111011111110112112122221121222211112211221122221221212112122212112111222211211111212111111111111111111111", "positions_angstrom": [[3.092, 1.121, 7.57], [2.64, 2.22, 13.996], [5.211, 6.024, 9.834], [5.914, 9.126, 10.779], [2.183, 6.984, 5.779], [3.866, 6.94, 7.82], [1.757, 1.956, 9.825], [0.112, 6.164, 10.515], [1.934, 3.456, 14.784], [9.058, 6.115, 8.488], [2.783, 9.36, 10.365], [5.565, 9.463, 7.412], [1.804, 0.98, 8.536], [2.563, 5.655, 9.796], [3.583, 2.873, 5.756], [0.832, 9.074, 6.418], [8.312, 1.632, 10.499], [8.568, 6.41, 6.978], [2.07, 9.971, 9.065], [7.041, 9.083, 7.974], [3.903, 4.361, 8.053], [7.847, 1.662, 15.375], [1.005, 6.893, 8.091], [4.42, 4.039, 6.539], [9.868, 6.897, 6.089], [6.086, 8.12, 12.033], [7.438, 1.136, 11.795], [9.535, 0.22, 5.41], [8.294, 2.97, 8.039], [4.206, 7.801, 15.426], [4.372, 9.084, 10.268], [8.001, 0.454, 5.942], [0.483, 0.132, 6.144], [3.167, 1.306, 5.965], [6.786, 10.088, 5.204], [8.024, 4.979, 6.355], [7.707, 5.401, 14.504], [7.987, 6.425, 10.946], [9.075, 5.75, 10.043], [7.524, 7.674, 7.22], [7.779, 2.079, 5.764], [0.487, 0.898, 7.591], [6.94, 8.847, 9.551], [2.171, 6.481, 14.134], [7.997, 10.326, 7.472], [5.934, 3.531, 6.746], [3.774, 6.914, 6.175], [8.028, 2.994, 9.644], [2.697, 1.626, 11.128], [2.612, 0.038, 11.496], [7.532, 3.424, 6.688], [7.594, 6.992, 14.717], [3.947, 5.738, 8.926], [5.308, 9.598, 5.815], [4.627, 8.132, 5.464], [0.841, 7.464, 6.567], [4.285, 0.281, 5.398], [6.433, 3.323, 9.88], [6.336, 0.069, 11.334], [8.388, 0.657, 12.996], [8.127, 0.268, 14.582], [4.343, 5.45, 5.711], [1.384, 6.746, 9.665], [5.439, 2.988, 11.132], [9.021, 4.12, 10.259], [4.216, 2.017, 10.722], [4.869, 4.283, 11.879], [1.918, 8.006, 10.562], [9.519, 10.116, 15.157], [1.712, 0.873, 5.333], [3.684, 6.446, 14.584], [6.455, 2.354, 12.268], [4.025, 3.262, 21.9], [8.868, 10.387, 19.696], [1.924, 0.874, 14.545], [9.226, 8.508, 23.854], [3.442, 8.486, 17.261], [10.522, 3.257, 23.482], [2.611, 8.51, 22.381], [5.274, 3.258, 23.484], [6.746, 10.258, 22.092], [8.421, 3.221, 16.366], [7.008, 10.274, 18.92], [9.275, 6.756, 21.896], [1.506, 0.333, 19.015], [9.225, 1.51, 23.854], [10.522, 6.757, 23.482], [10.524, 10.256, 23.483], [7.859, 1.507, 22.378], [0.671, 0.407, 15.998], [0.282, 7.322, 18.882], [3.584, 3.189, 19.618], [6.633, 3.285, 17.526], [9.274, 10.256, 21.897], [3.976, 8.51, 23.858], [6.926, 3.238, 19.464], [10.588, 1.219, 20.153], [3.976, 5.014, 23.858], [2.61, 5.01, 22.382], [4.579, 6.463, 19.767], [7.168, 4.913, 13.076], [1.167, 5.008, 23.904], [3.976, 1.511, 23.857], [9.226, 5.009, 23.855], [1.497, 6.759, 22.093], [4.127, 5.1, 15.428], [9.276, 3.258, 21.896], [6.419, 8.507, 23.902], [2.749, 1.46, 20.261], [6.748, 3.257, 22.093], [9.135, 4.78, 15.034], [5.274, 10.257, 23.483], [1.664, 3.387, 16.796], [8.266, 8.503, 20.25], [6.418, 1.507, 23.905], [5.45, 6.654, 17.911], [1.497, 3.258, 22.095], [1.497, 10.26, 22.094], [7.86, 5.007, 22.379], [8.052, 1.716, 20.307], [2.609, 1.509, 22.383], [1.396, 5.734, 18.926], [10.38, 2.351, 16.283], [7.859, 8.508, 22.379], [4.976, 10.309, 19.599], [5.277, 4.547, 19.505], [5.26, 1.885, 19.632], [4.025, 10.259, 21.899], [5.273, 6.757, 23.482], [6.746, 6.757, 22.092], [4.026, 6.76, 21.898], [7.868, 4.871, 20.28], [10.179, 10.22, 18.146], [1.168, 8.508, 23.906], [8.937, 3.262, 18.366], [0.983, 5.227, 17.041], [10.089, 3.184, 19.963], [2.927, 5.102, 20.292], [1.41, 3.43, 18.965], [1.168, 1.507, 23.906], [3.025, 9.536, 19.223], [6.418, 5.006, 23.904], [3.034, 6.968, 18.558], [1.972, 1.334, 17.411], [3.592, 3.651, 17.634], [8.201, 7.05, 17.97], [5.431, 8.298, 20.028], [4.222, 2.399, 14.077], [10.5, 5.127, 20.221], [4.997, 9.59, 17.658], [6.711, 4.518, 15.489], [6.889, 9.754, 14.682], [5.269, 4.756, 17.096], [5.285, 4.076, 13.882], [9.1, 6.645, 19.747], [6.758, 8.264, 18.365], [2.15, 2.468, 12.406], [10.038, 7.437, 16.275], [1.746, 9.251, 16.62], [4.877, 6.364, 13.448], [0.689, 4.881, 12.955], [6.122, 6.058, 11.568], [6.033, 8.115, 14.119]]}, "run_times": ["melt and quench of 2 cells with the learned potential PET-MAD, 64 runs (163 atoms): 2,089 to 5,390 s each on 4 vCPUs (AMD EPYC, Intel Xeon).", "r²SCAN relaxation, 128 runs (163 atoms): 116 to 1,160 s each on 16 vCPUs (AMD EPYC, Intel Xeon).", "HSE06 single point, 4 runs (163 atoms): 442 to 1,558 s each on 16 vCPUs (AMD EPYC, Intel Xeon)."]}